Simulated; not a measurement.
{"formula": "AgMgPO4", "space_group": "I-4", "property": "infrared spectrum", "method": {"name": "r²SCAN, from the harmonic vibrations at Γ and the Born charges", "program": "dft", "known_error": "In our tests of r²SCAN on 200 measured infrared and Raman lines of 41 crystals, half of the frequencies were within 1.6% and nine in ten within 7%, soft ones worst, but no intensity was compared with a measurement."}, "notes": ["By symmetry, the optical modes are 3A, seen in Raman spectra alone; and 5B + 5E, seen in both Raman and infrared spectra.", "Only a few kinds of bond are examined in naming a mode's motion, so it may also stretch others.", "The lines are at their harmonic, transverse frequencies. Stability away from Γ wasn't calculated. Intensities are areas, averaged over directions and for a mole of the formula as it's written. A relative one has the largest as 100, and is null where symmetry forbids the line. Brackets give the direction of the field that is absorbed. Only the main shares of the kinetic energy are given.", "The remaining notes are on the crystal's structure and ground state.", "r²SCAN puts Cu's and Ag's filled d levels too high, so such a compound's gap is typically 0.8 to 1.5 eV too narrow, and can close."], "caution": "The crystal's structure or ground state is in some doubt; see the notes after the results.", "structure": {"cell": {"a": 5.133, "c": 7.637}, "sites": [["Ag", "2a", 0, 0, 0], ["Mg", "2b", 0, 0, 0.5], ["P", "2c", 0, 0.5, 0.25], ["O", "8g", 0.133, 0.2917, 0.3646]], "relaxed_in": "r²SCAN", "starting_structure": "a calculated one from the Alexandria database"}, "values": {"infrared_active_lines": 10, "strongest_line_cm-1": 1037, "its_intensity_km_per_mol": 1481, "total_intensity_km_per_mol": 3798, "highest_polar_longitudinal_frequency_cm-1": 1110, "lines": [{"frequency_cm-1": 82, "symmetry": "B (∥ c)", "relative_intensity": 2, "raman_active": true, "kinetic_energy": "Ag 52%, O 26%"}, {"frequency_cm-1": 97, "symmetry": "E (⊥ c)", "relative_intensity": 3, "raman_active": true, "kinetic_energy": "O 48%, Ag 38%"}, {"frequency_cm-1": 174, "symmetry": "E (⊥ c)", "relative_intensity": 0, "raman_active": true, "kinetic_energy": "O 69%", "motion": "turns PO₄ groups"}, {"frequency_cm-1": 335, "symmetry": "B (∥ c)", "relative_intensity": 21, "raman_active": true, "kinetic_energy": "Mg 62%, O 37%"}, {"frequency_cm-1": 347, "symmetry": "A", "relative_intensity": null, "raman_active": true, "kinetic_energy": "O 100%", "motion": "turns PO₄ groups"}, {"frequency_cm-1": 385, "symmetry": "A", "relative_intensity": null, "raman_active": true, "kinetic_energy": "O 100%", "motion": "bends PO₄ groups"}, {"frequency_cm-1": 401, "symmetry": "E (⊥ c)", "relative_intensity": 33, "raman_active": true, "kinetic_energy": "Mg 61%, O 30%"}, {"frequency_cm-1": 490, "symmetry": "B (∥ c)", "relative_intensity": 4, "raman_active": true, "kinetic_energy": "O 91%", "motion": "bends PO₄ groups"}, {"frequency_cm-1": 560, "symmetry": "B (∥ c)", "relative_intensity": 1, "raman_active": true, "kinetic_energy": "O 57%, P 28%", "motion": "bends PO₄ groups"}, {"frequency_cm-1": 609, "symmetry": "E (⊥ c)", "relative_intensity": 30, "raman_active": true, "kinetic_energy": "O 64%, P 25%", "motion": "bends PO₄ groups"}, {"frequency_cm-1": 975, "symmetry": "A", "relative_intensity": null, "raman_active": true, "kinetic_energy": "O 100%", "motion": "stretches P–O symmetrically"}, {"frequency_cm-1": 1019, "symmetry": "B (∥ c)", "relative_intensity": 63, "raman_active": true, "kinetic_energy": "O 61%, P 39%", "motion": "stretches P–O antisymmetrically"}, {"frequency_cm-1": 1037, "symmetry": "E (⊥ c)", "relative_intensity": 100, "raman_active": true, "kinetic_energy": "O 61%, P 39%", "motion": "stretches P–O antisymmetrically"}]}, "ground_state": {"method": "r²SCAN", "program": "dft", "energy_above_hull_meV_per_atom": 38, "magnetic_order": "none"}, "notes_on_the_results": {"notes": ["The Born charges, as means over directions and each element's atoms, are 1.26 for Ag, 2.05 for Mg, 3.29 for P and −1.65 for O. A line's dipole needn't follow from the mean Born charges, since their principal values run from −2.38 to −1.06 for O.", "The remaining notes are on the crystal's structure and ground state.", "The crystal lies 38 meV per atom above another structure of this formula, one built by analogy with a form of AgCoPO₄, in space group P-1."]}, "run_times": {"this_property": ["r²SCAN DFPT Γ-point phonons, permittivity and Born charges with their ground state (7 atoms, 5×5×5 k-mesh, further k-points of its own for the field's response): 13 s on 16 vCPUs (AMD EPYC)."]}}